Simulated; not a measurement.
{"formula": "Cs2Cu2PaSe4", "space_group": "C2/m", "property": "magnetic ordering temperature, exchange couplings and magnons", "method": {"name": "r²SCAN+rVV10 fit to collinear orders' energies, with a classical Monte Carlo", "program": "The DFT code and UppASD 6.0.2", "known_error": "Our tests had too few crystals with such spins to give its error."}, "notes": ["These values belong to the calculated collinear order, which may well not be the real one, and another order would have others.", "The couplings are from the energies of collinear orders, with the relaxed crystal held. 14 runs were made, in cells of up to 36 atoms. The k-meshes have 24 to 48 points.", "The Curie–Weiss temperature is much rougher than an ordering temperature, and can have the wrong sign where couplings compete.", "With the same couplings, quantum spins S would have mean-field and Curie–Weiss temperatures (S + 1)/S times as large as these classical ones.", "The remaining notes are on the crystal's structure and ground state.", "Few compounds of Pa have been made, so a missing competing phase is likelier than usual.", "A partly filled 5f shell has several states in r²SCAN, and a calculation can end in one that is up to 0.1 eV per atom above the lowest, with another gap and another ranking of the magnetic orders.", "r²SCAN puts the filled 5f levels of protactinium too high and the empty ones too low, so the real gap may be much wider than r²SCAN's.", "With spin–orbit coupling a gap in r²SCAN+rVV10 is usually too narrow, so it needn't be nearer the real one than the gap without.", "r²SCAN+rVV10 can choose the wrong magnetic order, or give one to a crystal that really has none."], "caution": "Some of these results are doubtful; see the notes after them.", "structure": {"cell": {"a": 15.107, "b": 4.172, "c": 8.346, "beta": 108.11}, "sites": [["Cs", "4i", 0.1406, 0, 0.5619], ["Cu", "4i", 0.3226, 0, 0.0153], ["Pa", "2a", 0, 0, 0], ["Se", "4i", 0.1968, 0, 0.1552], ["Se", "4i", 0.4783, 0, 0.2252]], "relaxed_in": "r²SCAN+rVV10", "starting_structure": "a calculated one from the Alexandria database"}, "values": {"neel_temperature_K": null}, "ground_state": {"method": "r²SCAN+rVV10", "program": "dft", "energy_above_hull_meV_per_atom": 0, "magnetic_order": "antiferromagnetic"}, "notes_on_the_results": {"notes": ["Those differ slightly, which adds to the error of any difference between the runs, and can by itself fail a check.", "The fit is too poor for any of the figures below to be given as a value. Such a misfit comes from couplings of more than two spins, from orbitals that are filled differently in different orders, or from longer couplings than could be fitted.", "They are fitted to E = −Σ J e·e over pairs of unit vectors, so a positive J favours parallel spins. There are 4 couplings, out to 8.3 Å, which take in those of longer bonds. Of the couplings, 2 are too small to tell from none, and taken as none. The fit misses the energies by 0.50 meV per spin, where those energies span 3.5 meV per spin. The spins are Pa 1.0 μB, by the orders' net moments. Spin–orbit coupling is left out, and the functional describes the f moments of Pa badly, so what follows may be far from the truth.", "The chief couplings in meV, each with the first atom's number of such neighbours and how their spins lie: Pa–Pa −1.31 (2 at 4.17 Å, opposed), +0.26 (4 at 7.84 Å, half opposed).", "All of one atom's couplings add up to: Pa +2.63 meV. In such a sum each counts as positive where it favours this order. In the model, parallel spins lie 2.1 meV per spin above this order, with the structure held.", "Cooled in UppASD, the model ends in a spiral or canted state, 0.03 meV per spin below this order. That gain is 1.9% of the cooled state's energy. In that state the Pa–Pa pairs at 7.84 Å that are opposed in this order have a mean cosine of +0.09, and the Pa–Pa pairs at 7.84 Å that are parallel in this order have a mean cosine of +0.12. The gain is under twice what the fit misses its own energies by, so it doesn't show which state is really lower.", "In a classical Monte Carlo (UppASD) the cooled state orders at 1.1 K, against 10 K in mean field. That state isn't the collinear order that was calculated. In one direction its order has next to no stiffness, since its layers or chains are hardly coupled or since couplings cancel, and a lone layer or chain of such spins never quite orders. So the Monte Carlo's figure is only an estimate: the temperature at which the order spreads across the finite sample that was simulated, or across one of its layers. Whether and where the real crystal orders would depend on its anisotropy and on quantum fluctuations, which are left out. The Curie–Weiss temperature is −6.2 K for these classical spins.", "The remaining notes are on the crystal's structure and ground state.", "The ground state's moments on protactinium are the spins alone, without the orbital moments that spin–orbit coupling brings. The real moments on protactinium, and their order, may be quite different, or they may vanish.", "Against the structure on which the magnetic orders were first compared, the lowest one's relaxation strains the crystal by up to 2.4% and shifts atoms by up to 0.04 Å.", "The ground state's band edges weren't searched for again with spin–orbit coupling, so its gap with that may be too wide."]}, "run_times": {"this_property": ["r²SCAN+rVV10 single point, 10 runs (spin-polarised): from 29 s (18 atoms, 48 k-points) to 2.7 min (36 atoms, 24 k-points) on 16 vCPUs (Intel Xeon), summing to 12 min.", "r²SCAN+rVV10 single point, 4 runs (18 atoms, spin-polarised): from 79 s to 90 s (both of those: 40 k-points) on 16 vCPUs (Intel Xeon), summing to 5.7 min.", "UppASD, classical Heisenberg Monte Carlo temperature scan with the model's ground state (2 spins and 6 couplings per cell, supercells of some thousands of spins): 31 s on 16 vCPUs (AMD EPYC).", "Together these used 4.8 vCPU-hours."]}}